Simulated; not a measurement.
{"property": "cleavage", "host": "CuPd", "host_structure": "B2", "plane": "(1 1 0)", "series": ["The cleavage of B2 CuPd", "The cleavage of B2 crystals on (1 1 0)"], "definition": "The work of separation is the energy to part the crystal at a cut, per unit area, and so is the sum of the two new faces' energies. The rigid one moves the two sides apart with no atom relaxed, and the traction is its slope with the opening. The cut is the one with the lowest relaxed work that was found in the plane's own cell, and the lowest work also counts any wider cell that was searched. Griffith's toughness is the stress intensity at which a sharp mode-I crack on this plane releases the lowest work, by anisotropic elasticity in plane strain. It is given as a range over the directions of the crack's front. It leaves out lattice trapping and plastic flow, so a ductile metal's real toughness is far higher. The z axis is the plane's normal, so a slab's upper face is (1 1 0).", "method": "r²SCAN in VASP 6.6.1 (a patched build), on 16 atoms that are 16.9 Å thick, in a cell of 2.98 × 4.21 Å, with about 12.5 Å of vacuum once they're apart. The learned potential PET-MAD ranked 2 cuts of the plane's own cell, and searched the lowest for other forms, in 34 relaxations from shakes and bursts of heat. It searched 3 doubled cells and the 2×2 one likewise, for reconstructions and stepped cuts, in 562 more. r²SCAN then relaxed the starts that are listed, and every value and structure here is DFT's. No atom was added or removed, and a reconstruction of a longer period would be missed. Proposed forms in which a layer peels off were left out, since in a metastable crystal they begin another phase. So were clean faces on which the search's heat or hard shakes had put an atom on another element's site, or sunk one metal below another, which takes diffusion. The slab's middle, with 4 of its atoms, was held as in the crystal. The rest was relaxed on 64 k-points, and the energy is on 162 k-points, with Methfessel–Paxton smearing of 0.2 eV and, where its faces differ, a dipole correction. A relaxation had that only if the slab has a gap and its two vacuum levels differ by over 1 eV. The closed cell has the same points in the plane, and its cut was opened by lengthening its third vector, with fewer points along that as it opens, which can move the curve's tail by up to 3% of the work. All values are from plane waves to 600 eV and the PAW datasets Cu_GW and Pd_sv_GW. Stresses were corrected for the basis's Pulay stress. Moments, parallel on each face, were tried on any d elements among the atoms that lose bonds. A magnetic state is given if it's over 4 meV lower, so where moments are just setting in, a traction can be too high by a few per cent of the peak. PBEsol, RPBE and r²SCAN+rVV10 repeated the key energies, and the traction at r²SCAN's peak, as single points on its structures, strained to their own lattices, but for r²SCAN+rVV10, which is on r²SCAN's. The other functionals had the starting moments of r²SCAN's magnetic states, and tried no others. Bader's charges are from critic2. Neighbours are listed out to 3.15 Å, or to 1.22 times the nearest one's distance if that is more, and gaps are those on the k-mesh. There is no spin–orbit coupling, zero-point motion or temperature.", "known_errors": "The main method missed its check against published measurements, most of them taken from abstracts or at second hand: Griffith's toughness was off by 64% (1.3 MPa√m) at the median of 12 measured planes of metallic crystals, and too low in 9, as plastic flow adds to the real one, and the order was right in 60% of the pairs whose measurements differ by over 30%. The plane of lowest toughness was one that is seen to cleave most readily in 36 of 47 crystals. In a sample of planes, a finer k-mesh or a thicker slab moved the work by under 1%, but by 3% where a face reconstructs deeply. Single points in a second code, our DFT code, on the same structures gave most works within 2%, and all within about 4%. With dispersion a slab still attracts its images: twice the vacuum raised such functionals' works by up to 0.013 J/m², which is 3% of a layered crystal's. A harder search of the wider cells was then added wherever a wider form competes, except in metallic elements, but such a plane may have a still lower one. The traction is that of the cut of the lowest rigid work, and on the learned potential another cut's peak is over 10% lower in 4% of planes.", "rigid_work_of_separation_J_per_m2": {"r2SCAN": 3.26, "PBEsol": 3.52, "RPBE": 2.37, "r2SCAN+rVV10": 3.91}, "relaxed_work_of_separation_J_per_m2": {"r2SCAN": 3.26, "PBEsol": 3.52, "RPBE": 2.36, "r2SCAN+rVV10": 3.89}, "agreement_on_the_lowest_work": "The methods span 1.53 J/m², or 47% of their mean size.", "peak_traction_GPa": {"r2SCAN": 23.2, "PBEsol": 25.8, "RPBE": 18.7, "r2SCAN+rVV10": 25.3}, "agreement_on_the_traction": "The methods span 7.1 GPa, or 31% of their mean size.", "opening_at_the_peak_r2SCAN_ang": 0.5, "Griffith_toughness_r2SCAN_MPa_sqrt_m": [0.66, 0.79], "stiffness_along_the_normal_r2SCAN_GPa": 274, "cut": {"bonds_broken_in_the_cell": "4 Cu–Pd of 2.58 Å, 2 Cu–Cu of 2.98 Å, 2 Pd–Pd of 2.98 Å", "outermost_atoms": "1 Cu + 1 Pd on both faces", "gap_between_its_atomic_planes_ang": 2.11, "bonds_broken_per_nm2": 63.7, "rigid_work_per_broken_bond_r2SCAN_eV": 0.32}, "perfect_crystal_r2SCAN": {"space_group": "Pm-3m (221)", "conventional_cell_to_which_the_indices_refer": {"a_ang": 2.98}, "atoms": [{"element": "Cu", "neighbours_ang": "8 Pd at 2.581, 6 Cu at 2.980", "bader_charge_e": 0.25}, {"element": "Pd", "neighbours_ang": "8 Cu at 2.581, 6 Pd at 2.980", "bader_charge_e": -0.25}]}, "rigid_opening_r2SCAN": {"columns": ["opening_ang", "energy_J_per_m2", "traction_GPa"], "rows": ["0 | 0.0 | 0.03", "0.15 | 0.111 | 13.5", "0.3 | 0.371 | 20.4", "0.45 | 0.7 | 23.2", "0.5 | 0.816 | 23.2", "0.6 | 1.047 | 22.9", "0.8 | 1.491 | 20.8", "1.05 | 1.96 | 16.6", "1.4 | 2.449 | 11.4", "1.9 | 2.867 | 5.87", "2.6 | 3.13 | 2.14", "3.6 | 3.239 | 0.46", "apart | 3.263 | –"]}, "starts_on_the_coarser_mesh_r2SCAN": [{"start": "the rigid cut", "work_J_per_m2": 3.26, "ended": "as the one given"}, {"start": "a shake of the best", "work_J_per_m2": 3.26}], "relaxed_slab_r2SCAN": {"work_function_eV": 5.04, "outermost_atoms_of_either_face": [{"element": "Cu", "depth_ang": 0.0, "moved_outwards_ang": -0.02, "moved_sideways_ang": 0.0, "neighbours_ang": "2 Pd at 2.563, 4 Pd at 2.581, 2 Cu at 2.962, 2 Cu at 2.980", "bader_charge_e": 0.2}, {"element": "Pd", "depth_ang": 0.0, "moved_outwards_ang": -0.02, "moved_sideways_ang": 0.0, "neighbours_ang": "2 Cu at 2.561, 4 Cu at 2.581, 2 Pd at 2.966, 2 Pd at 2.980", "bader_charge_e": -0.25}, {"element": "Cu", "depth_ang": 2.08, "moved_outwards_ang": 0.01, "moved_sideways_ang": 0.0, "neighbours_ang": "2 Pd at 2.561, 6 Pd at 2.581, 2 Cu at 2.962, 4 Cu at 2.982", "bader_charge_e": 0.28}, {"element": "Pd", "depth_ang": 2.09, "moved_outwards_ang": 0.0, "moved_sideways_ang": 0.0, "neighbours_ang": "2 Cu at 2.563, 6 Cu at 2.581, 2 Pd at 2.966, 4 Pd at 2.979", "bader_charge_e": -0.23}], "structure": {"cell_ang": [[2.98, 0.0, 0.0], [0.0, 4.214, 0.0], [0.0, 0.0, 27.3]], "atoms_ang": ["Cu 0.000 2.107 6.270", "Pd -1.490 0.000 6.268", "Cu 0.000 4.214 8.351", "Pd -1.490 2.107 8.356", "Cu 0.000 6.321 10.463", "Pd -1.490 4.214 10.460", "Cu 0.000 8.429 12.571", "Pd -1.490 6.321 12.571", "Cu 0.000 10.536 14.679", "Pd -1.490 8.429 14.679", "Cu 0.000 12.643 16.787", "Pd -1.490 10.536 16.790", "Cu 0.000 14.750 18.899", "Pd -1.490 12.643 18.894", "Cu 0.000 16.857 20.980", "Pd -1.490 14.750 20.982"]}}, "run_times": ["r²SCAN relaxation of the crystal, in VASP (2 atoms): 168 s on 16 vCPUs (AMD EPYC).", "a search of cuts and their faces on the learned potential PET-MAD (16 atoms): 73 s on 16 vCPUs (Intel Xeon).", "r²SCAN relaxation of a slab, in VASP (16 atoms): 789 s on 16 vCPUs (AMD EPYC).", "r²SCAN trial of moments, in VASP (16 atoms): 1,112 s on 16 vCPUs (AMD EPYC).", "r²SCAN relaxation of a slab, from a shake, in VASP (16 atoms): 1,819 s on 16 vCPUs (Intel Xeon).", "r²SCAN single point of the closed cell, in VASP (16 atoms): 575 s on 16 vCPUs (AMD EPYC).", "r²SCAN single point of a slab, in VASP, 2 runs (16 atoms): 782 to 2,296 s each on 16 vCPUs (AMD EPYC).", "r²SCAN single point of a partly opened cut, in VASP, 11 runs (16 atoms): 783 to 3,746 s each on 16 vCPUs (AMD EPYC, Intel Xeon).", "PBEsol relaxation of the crystal, in VASP (2 atoms): 34 s on 16 vCPUs (AMD EPYC).", "PBEsol single point of the closed cell, in VASP (16 atoms): 476 s on 16 vCPUs (AMD EPYC).", "PBEsol single point of a slab, in VASP, 2 runs (16 atoms): 615 to 618 s each on 16 vCPUs (AMD EPYC).", "PBEsol single point of a partly opened cut, in VASP (16 atoms): 515 s on 16 vCPUs (Intel Xeon).", "RPBE relaxation of the crystal, in VASP (2 atoms): 44 s on 16 vCPUs (AMD EPYC).", "RPBE single point of the closed cell, in VASP (16 atoms): 563 s on 16 vCPUs (AMD EPYC).", "RPBE single point of a slab, in VASP, 2 runs (16 atoms): 501 to 740 s each on 16 vCPUs (AMD EPYC).", "RPBE single point of a partly opened cut, in VASP (16 atoms): 492 s on 16 vCPUs (Intel Xeon).", "r²SCAN+rVV10 single point of the closed cell, in VASP (16 atoms): 1,026 s on 16 vCPUs (AMD EPYC).", "r²SCAN+rVV10 single point of a slab, in VASP, 2 runs (16 atoms): 785 to 1,621 s each on 16 vCPUs (Intel Xeon).", "r²SCAN+rVV10 single point of a partly opened cut, in VASP (16 atoms): 795 s on 16 vCPUs (Intel Xeon).", "a search of faces in a wider cell on the learned potential PET-MAD, 4 runs (32 to 64 atoms): 263 to 947 s each on 16 vCPUs (AMD EPYC).", "r²SCAN phonons and stiffness of the unstrained crystal, in VASP (32 atoms): 3,199 s on 32 vCPUs (AMD EPYC)."]}